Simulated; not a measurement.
{"formula": "Ba2ZnSe2F2", "space_group": "P-4m2", "property": "phonon spectrum", "method": {"name": "harmonic phonons by finite displacements in r²SCAN", "program": "The DFT code for the forces and phonopy 4.13 for the interpolation, with our own scripts for the force constants and sums", "known_error": "In our tests of r²SCAN on insulators without moments, the highest optical frequency at Γ, without any longitudinal shift, was typically 1.3% from the measured one (91 crystals) and the entropy at 298 K 1.2% (62), with nine in ten within about 6 and 4%, but one soft polar mode was 30% too low."}, "notes": ["The force constants are from frozen waves at 8 distinct wavevectors, on a superlattice that is at least 11 Å across.", "The LO–TO splitting is from Born charges and ε∞ found by perturbation theory with r²SCAN.", "The optical frequencies at Γ are without the shift of the longitudinal modes.", "The sums over the modes are given whether or not the crystal survives to each temperature, and leave out anharmonicity and thermal expansion.", "An instability between the calculated wavevectors could be missed, as could a weak one to a uniform strain.", "The Debye temperature is that of a Debye spectrum with the same mean frequency, and can lie far from the usual one, which rests on the sound waves.", "The dispersion's lines are in the reciprocal axes of the conventional cell, and run from Γ up to the wave that doubles the primitive cell. A point with * is interpolated, which is least sure for the lowest branches, and can make a real mode imaginary. At ζ = 0 the longitudinal modes have their shift for that direction.", "The remaining notes are on the crystal's structure and ground state.", "The gap in r²SCAN is typically 20 to 30% too narrow, by our tests."], "values": {"has_imaginary_modes": false, "highest_frequency_cm-1": 355, "optical_frequencies_at_gamma_cm-1": [77, 77, 78, 78, 87, 107, 107, 124, 158, 158, 164, 186, 205, 205, 210, 263, 263, 288], "highest_longitudinal_frequency_at_gamma_cm-1": 355, "frequencies_at_zone_boundary_cm-1": {"Z": [42, 42, 47, 47, 56, 66, 90, 90, 107, 107, 149, 154, 158, 158, 205, 205, 210, 212, 263, 263, 355], "X": [51, 67, 70, 71, 81, 93, 95, 104, 121, 134, 144, 157, 162, 162, 186, 223, 228, 234, 237, 266, 266], "R": [66, 68, 71, 72, 78, 86, 87, 93, 126, 140, 142, 157, 162, 165, 186, 224, 228, 234, 237, 265, 266], "M": [77, 77, 87, 96, 110, 111, 111, 112, 116, 137, 141, 158, 158, 162, 176, 187, 187, 215, 220, 299, 299], "A": [79, 79, 91, 97, 100, 108, 108, 110, 126, 136, 139, 160, 160, 164, 175, 187, 187, 215, 220, 297, 297]}, "dispersion_cm-1": {"(ζ, 0, 0)": {"ζ = 0": [0, 0, 0, 77, 78, 78, 79, 87, 107, 114, 124, 158, 164, 177, 186, 205, 210, 262, 263, 264, 288], "ζ = 1/8*": [22, 25, 40, 76, 77, 79, 79, 97, 106, 116, 128, 157, 158, 180, 186, 208, 210, 259, 261, 264, 283], "ζ = 1/4*": [42, 49, 69, 71, 77, 80, 82, 102, 117, 122, 133, 149, 158, 179, 187, 213, 214, 250, 256, 264, 276], "ζ = 3/8*": [54, 59, 69, 75, 81, 81, 97, 102, 124, 131, 138, 148, 157, 176, 185, 217, 224, 237, 247, 264, 270], "ζ = 1/2": [51, 67, 70, 71, 81, 93, 95, 104, 121, 134, 144, 157, 162, 162, 186, 223, 228, 234, 237, 266, 266]}, "(ζ, ζ, 0)": {"ζ = 0": [0, 0, 0, 77, 78, 78, 79, 87, 107, 114, 124, 158, 164, 177, 186, 205, 210, 262, 263, 264, 288], "ζ = 1/8*": [35, 35, 53, 73, 73, 84, 88, 97, 107, 116, 129, 154, 160, 182, 185, 203, 211, 254, 260, 268, 281], "ζ = 1/4": [55, 65, 66, 78, 96, 97, 103, 108, 111, 126, 133, 146, 160, 174, 186, 197, 214, 230, 243, 280, 286], "ζ = 3/8*": [66, 70, 83, 95, 100, 106, 111, 115, 118, 135, 136, 151, 158, 167, 180, 190, 201, 216, 227, 293, 295], "ζ = 1/2": [77, 77, 87, 96, 110, 111, 111, 112, 116, 137, 141, 158, 158, 162, 176, 187, 187, 215, 220, 299, 299]}, "(0, 0, ζ)": {"ζ = 0": [0, 0, 0, 77, 77, 78, 78, 107, 107, 107, 124, 158, 158, 164, 205, 205, 210, 212, 263, 263, 355], "ζ = 1/8*": [12, 12, 15, 71, 71, 83, 83, 101, 107, 107, 129, 158, 158, 163, 205, 205, 210, 212, 263, 263, 355], "ζ = 1/4*": [23, 23, 31, 63, 63, 87, 87, 89, 107, 107, 137, 158, 158, 161, 205, 205, 210, 212, 263, 263, 355], "ζ = 3/8*": [34, 34, 46, 55, 55, 76, 90, 90, 107, 107, 145, 157, 158, 158, 205, 205, 210, 212, 263, 263, 355], "ζ = 1/2": [42, 42, 47, 47, 56, 66, 90, 90, 107, 107, 149, 154, 158, 158, 205, 205, 210, 212, 263, 263, 355]}}, "density_of_states": {"bin_width_cm-1": 20, "percent_of_modes": [0, 1, 5, 11, 14, 10, 11, 8, 7, 6, 8, 5, 4, 5, 5, 0, 0, 0]}, "mean_frequency_cm-1": 150, "mean_frequency_by_element_cm-1": {"Ba": 101, "Zn": 131, "Se": 124, "F": 233}, "debye_temperature_of_the_mean_frequency_K": 287, "widest_gap_cm-1": 0, "zero_point_energy_meV_per_atom": 27.8, "vibrational_free_energy_meV_per_atom": {"50 K": 27, "100 K": 22, "200 K": 1, "298 K": -32, "600 K": -177, "1000 K": -428}, "vibrational_entropy_J_per_K_mol_atoms": {"50 K": 4.6, "100 K": 13.6, "200 K": 27.5, "298 K": 36.7, "600 K": 53.7, "1000 K": 66.3}, "isochoric_heat_capacity_J_per_K_mol_atoms": {"50 K": 8.8, "100 K": 17.1, "200 K": 22.3, "298 K": 23.7, "600 K": 24.6, "1000 K": 24.8}, "isochoric_specific_heat_at_298_K_J_per_g_K": 0.309, "mean_on_site_force_constant_N_per_m": {"Ba": 99, "Zn": 74, "Se": 80, "F": 63}, "rms_displacement_along_one_axis_at_298_K_Å": {"Ba": 0.097, "Zn": 0.108, "Se": 0.101, "F": 0.111}, "rms_displacement_along_one_axis_at_0_K_Å": {"Ba": 0.038, "Zn": 0.048, "Se": 0.045, "F": 0.065}, "rms_displacement_by_axis_at_298_K_Å": {"Ba": {"c": 0.107, "perpendicular to c": 0.091}, "Zn": {"c": 0.1, "perpendicular to c": 0.112}, "Se": {"c": 0.105, "perpendicular to c": 0.098}, "F": {"c": 0.118, "perpendicular to c": 0.107}}}, "structure": {"cell": {"a": 4.223, "c": 9.198}, "sites": [["Ba", "2g", 0, 0.5, 0.3296], ["Zn", "1a", 0, 0, 0], ["Se", "2g", 0, 0.5, 0.8485], ["F", "1c", 0.5, 0.5, 0.5], ["F", "1d", 0, 0, 0.5]], "relaxed_in": "r²SCAN", "starting_structure": "a calculated one from the Open Quantum Materials Database"}, "ground_state": {"method": "r²SCAN", "program": "dft", "energy_above_hull_meV_per_atom": 20, "magnetic_order": "none"}, "notes_on_the_results": {"notes": ["The zone's boundary is listed only where a wave doubles the cell. The softest mode there has 74% of its kinetic energy on Ba and 14% on Se, and moves the atoms mostly perpendicular to c.", "The spectrum has no gap wider than 6 cm⁻¹."]}, "run_times": {"this_property": ["r²SCAN single point, 36 runs: from 15 s (7 atoms, 128 k-points) to 39 s (14 atoms, 64 k-points) on 4 vCPUs (AMD EPYC), summing to 18 min.", "r²SCAN single point, 12 runs (28 atoms, 32 k-points): 19 to 31 s each on 16 vCPUs (AMD EPYC), summing to 5.2 min.", "r²SCAN DFPT permittivity and Born charges with their ground state (7 atoms, 100 k-points, further k-points of its own for the field's response): 59 s on 4 vCPUs (AMD EPYC).", "phonopy, phonon spectrum and thermal properties from given force constants (7 atoms): 1 s on 4 vCPUs (Intel Xeon).", "phonopy, phonon density of states from given force constants (7 atoms): 1 s on 4 vCPUs (Intel Xeon).", "phonopy, phonon dispersion from given force constants (7 atoms): 1 s on 4 vCPUs (Intel Xeon).", "Together these used 2.7 vCPU-hours."]}}